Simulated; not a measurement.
{"formula": "Sc4MnRh5", "space_group": "P4/mmm", "property": "orbital make-up of the electronic states", "method": {"name": "r²SCAN, with Löwdin's projections of the states", "program": "our DFT code", "known_error": "In our tests on 61 crystals, our DFT code and VASP agreed within 0.05 eV on a centre and 1 point on a share nine times in ten, but another choice of orbitals often changes a share by 10 to 60% of itself, and typically moves a centre by 0.1 eV, or by 0.3 for an early metal's d and 0.7 for a metal's p."}, "notes": ["Our DFT code projects the states on free atoms' orbitals, made orthogonal by Löwdin's method, and our own script averages over energy, so counts and shares are approximate.", "A shell's centre is the mean energy of the middle 80% of its filled states, over all its element's atoms, and its marks are the means around their 10% and 90% points. Its count includes its share of the bonds, so a formally empty shell has one too.", "Energies are from the Fermi level, and states are counted down to −12 eV, or −17 for Sc 3d. A shell may have gaps between its marks, so its centre is a mean and needn't be a level. Weight in a distant band can pull a mark far out, and the centre too.", "Densities of states are of both spins, and are converged to about 5%, except beside narrow peaks and in dips. Those at the Fermi level are averaged over about 0.1 eV, so beside a steep edge they take in its tail.", "The rest of the states lies in shells that aren't named, such as most elements' outer s, or in no orbital, as between the atoms. Most metals' empty p shells aren't projected on, so their neighbours' counts and shares take in part of that weight.", "The d shell of Sc is wide enough to take in part of the neighbours' states, so its weight in the filled states and at the Fermi level can be too high.", "The remaining notes are on the crystal's structure and ground state.", "r²SCAN can give a metal moments that are too large, or that the real one lacks, and can choose the wrong order."], "structure": {"cell": {"a": 3.189, "c": 15.769}, "sites": [["Sc", "2g", 0, 0, 0.1915], ["Sc", "2g", 0, 0, 0.3972], ["Mn", "1a", 0, 0, 0], ["Rh", "1d", 0.5, 0.5, 0.5], ["Rh", "2h", 0.5, 0.5, 0.0944], ["Rh", "2h", 0.5, 0.5, 0.2964]], "relaxed_in": "r²SCAN", "starting_structure": "a calculated one from the Alexandria database"}, "values": {"filled_shells": {"Sc 3d": {"electrons_per_atom": 1.8, "centre_eV": -2.56, "lower_mark_eV": -4.1, "upper_mark_eV": -0.6}, "Mn 3d": {"electrons_per_atom": 5.5, "centre_eV": -2.73, "lower_mark_eV": -4.3, "upper_mark_eV": -0.9}, "Rh 4d": {"electrons_per_atom": 8.4, "centre_eV": -2.69, "lower_mark_eV": -4.0, "upper_mark_eV": -1.3}}, "states_at_the_fermi_level_per_eV_per_atom": 0.24, "mean_states_per_eV_per_atom_in_ranges_from_the_fermi_level": {"−1.5 to 0 eV": 0.64, "−0.3 to 0 eV": 0.3, "0 to 0.3 eV": 0.24, "0 to 1.5 eV": 0.55}, "shares_at_the_fermi_level_percent": {"Sc 3d": 32, "Rh 4d": 28, "Mn 3d": 6, "the rest": 34}, "states_at_the_fermi_level_per_eV_per_atom_of_its_element": {"Sc 3d": 0.19, "Mn 3d": 0.15, "Rh 4d": 0.14}}, "ground_state": {"method": "r²SCAN", "program": "our DFT code", "energy_above_hull_meV_per_atom": 20, "magnetic_order": "ferromagnetic"}, "notes_on_the_results": {"notes": ["Within 1.5 eV of the Fermi level the density of states, per eV and atom and averaged over about 0.1 eV, is highest (1.14) at the lower end of that range. Within 1.5 eV of the Fermi level it is lowest (0.23) at +0.05 eV."]}, "run_times": {"this_property": ["Our DFT code, r²SCAN single point with density of states (10 atoms, 363 k-points, 2,205-point k-mesh for the density of states, spin-polarised): 33 s on 16 vCPUs (AMD EPYC)."]}}